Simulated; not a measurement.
{"formula": "MgGa2SiAs4", "space_group": "I-42m", "property": "Pockels effect", "method": {"name": "r²SCAN perturbation theory for χ⁽²⁾, the Raman tensors, the Born charges and the vibrations at Γ, in a clamped cell at 0 K and at low optical frequency", "program": "The DFT code, with our own scripts for combining those by Veithen, Gonze and Ghosez's formula", "known_error": "In our tests on three crystals whose gaps in r²SCAN are under 1.5 eV, CdSe's r was 0.9 times the measured one, GaAs's 1.4 times, and CuCl's had the wrong sign."}, "notes": ["r is in Voigt's notation, with x, y and z along a, b and c. Symmetry gives the entries that aren't listed, and all change sign in the inverted crystal.", "Each largest value is over all polarisations of the light and directions of the field. The field's sense, which isn't given, is the one that makes r positive, and its parts' signs follow that.", "A field E changes the refractive index n by −n³rE/2.", "The remaining notes are on the crystal's structure and ground state.", "The gap in r²SCAN is typically 20 to 30% too narrow, by our tests."], "structure": {"cell": {"a": 5.769, "c": 11.111}, "sites": [["Mg", "2a", 0, 0, 0], ["Ga", "4d", 0, 0.5, 0.25], ["Si", "2b", 0, 0, 0.5], ["As", "8i", 0.2341, 0.2341, 0.3751]], "relaxed_in": "r²SCAN", "starting_structure": "a calculated one from the Alexandria database"}, "values": {"largest_r_pm_per_V": 3.24, "largest_n3r_pm_per_V": 107, "largest_n3r_over_the_permittivity_along_the_field_pm_per_V": 8.6, "of_the_largest_r": {"light_polarised": "at θ = 57° from z and φ = 45° from x", "field": "at θ = 50° from z and φ = 45° from x", "electrons_part_pm_per_V": 4.16, "ions_part_pm_per_V": -0.91, "clamped_permittivity_along_the_field": 12.5, "vibrations_that_give_most": [{"frequency_cm-1": 245, "part_pm_per_V": -0.41, "kinetic_energy": "55% on As and 45% on Ga"}, {"frequency_cm-1": 241, "part_pm_per_V": -0.2, "kinetic_energy": "70% on Ga and 29% on As"}, {"frequency_cm-1": 309, "part_pm_per_V": -0.14, "kinetic_energy": "79% on Mg and 19% on As"}]}, "r_pm_per_V": {"r63": 2.94, "r41": 2.74}, "electrons_parts_pm_per_V": {"r63": 3.68, "r41": 3.56}, "ions_parts_pm_per_V": {"r63": -0.74, "r41": -0.83}, "refractive_indices_for_light_polarised": {"across c": 3.195, "along c": 3.248}}, "ground_state": {"method": "r²SCAN", "program": "dft", "energy_above_hull_meV_per_atom": 14, "magnetic_order": "none"}, "notes_on_the_results": {"notes": ["The electrons' response keeps r²SCAN's own gap, which is about 1.2 eV on its k-mesh, though a mesh can miss the band edges. The cell is clamped, as above its acoustic resonances, so the part that a piezoelectric strain adds is left out.", "The product n³r is largest for about the same light and field as r.", "The ratio of n³r to the clamped permittivity along the field is largest for about the same light and field as r."]}, "run_times": {"this_property": ["r²SCAN DFPT Raman tensors and χ⁽²⁾ with their ground state (8 atoms, 4×4×4 k-mesh, 9×9×9 k-mesh for the density and further k-points of its own for the field's response): 12 min on 16 vCPUs (AMD EPYC).", "r²SCAN DFPT Γ-point phonons, permittivity and Born charges with their ground state (8 atoms, 147 k-points, 8×8×8 k-mesh for the density and further k-points of its own for the field's response): 46 s on 16 vCPUs (AMD EPYC).", "Together these used 3.4 vCPU-hours."]}}